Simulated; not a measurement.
{"formula": "BaSrZnIn", "space_group": "F-43m", "property": "Bader charges", "method": {"name": "r²SCAN, with Bader's analysis of the density", "program": "our DFT code", "known_error": "In our tests on over 100 crystals, our DFT code's and VASP's mean charges of an element differed by 0.01 e in the median, and by about 0.3 e at most, in perchlorates, where our DFT code's match a calculation with all the electrons."}, "notes": ["A Bader charge is not an oxidation state: in a salt it's usually smaller, and in an alloy it also counts how the atoms share the space.", "Our own script averages the atoms' charges, and gives any maximum of the density on a bond between two like atoms of a non-metal or metalloid to those atoms.", "Electrons between the atoms, as in an electride, count as an atom's unless the density has a maximum there."], "values": {"mean_charges_e": {"Ba": 1.06, "Sr": 1.28, "Zn": -0.9, "In": -1.44}, "mean_basin_volumes_Å3": {"Ba": 30.5, "Sr": 23.1, "Zn": 36.4, "In": 47.2}}, "structure": {"cell": {"a": 8.187}, "sites": [["Ba", "4a", 0, 0, 0], ["Sr", "4b", 0.5, 0.5, 0.5], ["Zn", "4c", 0.25, 0.25, 0.25], ["In", "4d", 0.75, 0.75, 0.75]], "relaxed_in": "r²SCAN", "starting_structure": "a calculated one from the Alexandria database"}, "ground_state": {"method": "r²SCAN", "program": "our DFT code", "energy_above_hull_meV_per_atom": 58, "magnetic_order": "none"}, "run_times": {"this_property": ["Our DFT code, r²SCAN single point with Bader charges (4 atoms, 12×12×12 k-mesh): 11 s on 4 vCPUs (AMD EPYC)."]}}